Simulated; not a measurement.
{"formula": "Tl2CdSnSe4", "space_group": "I-42m", "property": "an insulator's optical gap, which is its quasiparticle gap less the exciton's binding", "method": {"name": "G₀W₀ with the Wannier–Mott model, starting from the crystal as relaxed in r²SCAN+rVV10", "program": "dft", "as_run": ["Optical gap by G₀W₀, with the Wannier–Mott model in place of the Bethe–Salpeter equation, in the DFT code, from r²SCAN's states on its structure from r²SCAN+rVV10. Spin–orbit coupling, phonons and the ions' screening are left out."], "by_quantity": ["optical gap: G₀W₀ and the Wannier–Mott model, for the lowest exciton, which may be dark or indirect; with the binding by the Wannier–Mott model"], "in_general": "The lowest singlet exciton's binding energy is taken off G₀W₀'s gap from r²SCAN, which copper can make 1 eV too low. Spin–orbit coupling, phonons and the ions' screening are left out. The result missed 45 measured optical gaps above 3 eV by 0.4 eV on average, against HSE06's 0.8. It was 0.3 eV too high in d⁰ and f⁰ oxides under 5 eV, probably partly because our basis is incomplete, and averaged 0.3 too low above 5 eV. The DFT code calculates the quasiparticle levels and solves the equation. Our own scripts extrapolate both in k-points and basis, subtract the binding from the gap, and use the Wannier–Mott formula for an exciton that is too wide.", "caveats": ["No parameter was fitted to measurement, but r²SCAN is G₀W₀'s usual start here because it came nearest to measured gaps in tests, which may have included this crystal."]}, "notes": ["Optical gap by G₀W₀, with the Wannier–Mott model in place of the Bethe–Salpeter equation, in the DFT code, from r²SCAN's states on its structure from r²SCAN+rVV10. Spin–orbit coupling, phonons and the ions' screening are left out."], "structure": {"cell": {"a": 8.045, "c": 6.885}, "sites": [["Tl", "4c", 0, 0.5, 0], ["Cd", "2a", 0, 0, 0], ["Sn", "2b", 0, 0, 0.5], ["Se", "8i", 0.1739, 0.1739, 0.2655]], "relaxed_in": "r²SCAN+rVV10", "starting_structure": "a calculated one, made by putting other elements into a structure from the Materials Project or the Crystallography Open Database and relaxing it with the learned potential PET-OMat"}, "values": {"optical_gap_by_G₀W₀_and_the_Wannier–Mott_model_in_eV": "1.52 (with the binding by the Wannier–Mott model)", "energy_of_the_lowest_direct_exciton_by_G₀W₀_and_the_Wannier–Mott_model_in_eV": 1.52, "excess_of_the_least_direct_gap_over_the_band_gap_by_G₀W₀_before_the_exciton_in_eV": 0, "binding_energy_of_the_exciton_that_the_optical_gap_counts_in_eV": "0.04 (by the Wannier–Mott model)", "band_gap_by_G₀W₀_before_the_exciton_in_eV": 1.56, "is_found_to_have_a_dark_or_weak_lowest_exciton_with_no_bright_line_within_0.4_eV_(counted_as_no_if_its_brightness_isn't_calculated)": false}, "notes_on_the_results": {"notes": ["Band gap by G₀W₀: 1.56 eV, direct, at the zone-boundary point k = (1, 0, 0). Here k is in the reciprocal axes of the conventional cell.", "The bands' curvature at r²SCAN's least direct gap suggests an exciton with a radius of 19 Å, too wide for the equation's k-meshes, so the equation wasn't tried. The Wannier–Mott model stands in, with r²SCAN's masses and an electronic permittivity of 8.50 by perturbation theory. It gives a binding energy of 0.04 eV. The exciton's brightness isn't calculated.", "Optical gap: 1.52 eV, with a numerical error of about 0.07 eV.", "Spin–orbit coupling narrows r²SCAN's gap by 0.23 eV, which isn't included."], "on_the_method": {"caveats": ["The bands' curvature at r²SCAN's least direct gap suggests an exciton with a radius of 19 Å, too wide for the equation's k-meshes, so the equation wasn't tried. The Wannier–Mott model stands in, with r²SCAN's masses and an electronic permittivity of 8.50 by perturbation theory. It gives a binding energy of 0.04 eV."], "uncertainty_of_the_calculation": {"optical gap": "0.07 eV"}}}, "run_times": {"this_calculation": ["G₀W₀@r²SCAN quasiparticle energies with their ground state, 4 runs (8 atoms): from 17 s (4 k-points, 568 bands, 100 eV screening cutoff) to 64 s (32 k-points, 568 bands, 100 eV screening cutoff) on 4 vCPUs (AMD EPYC), summing to 2.9 min.", "G₀W₀@r²SCAN quasiparticle energies with their ground state, 2 runs (8 atoms): 55 s (4×4×4 k-mesh, 568 bands, 100 eV screening cutoff) and 79 s (4 k-points, 2,195 bands, 260 eV screening cutoff) on 16 vCPUs (AMD EPYC).", "r²SCAN single point, 2 runs (8 atoms): 10 s (45 k-points) and 12 s (192 k-points) on 4 vCPUs (AMD EPYC).", "r²SCAN single point with band energies, 4 runs (8 atoms): from 12 s (5×5×5 k-mesh, bands at 3 k-points) to 43 s (192 k-points, bands at 53 k-points) on 4 vCPUs, summing to 96 s.", "r²SCAN DFPT permittivity and Born charges with their ground state (8 atoms, 192 k-points, 768-point k-mesh for the field's response in a reduced basis): 4.2 min on 16 vCPUs (AMD EPYC).", "r²SCAN+SOC single point with band energies (8 atoms, 4×4×4 k-mesh, with a search for the band edges over many further k-points): 25 s on 16 vCPUs (AMD EPYC).", "Together these used 2.1 vCPU-hours."]}}